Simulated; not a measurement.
{"formula": "Rb2CaUSe4", "space_group": "P2/m", "property": "refractive index and optical absorption", "method": {"name": "r²SCAN+rVV10 by independent particles, moved to HSE06's gap, without excitons, local fields, phonons or spin–orbit coupling", "program": "dft", "known_error": "We have no test on magnets, and in our tests on 54 other crystals with direct gaps over 1.2 eV, it missed the refractive index measured below the gap by 3% on average."}, "notes": ["Spin–orbit coupling, which is left out, splits a partly filled f shell, and may change the gap and this spectrum markedly.", "The onsets share the error of HSE06's gap. We have no test on such magnets, and in our tests on four magnetic dioxides of actinides HSE06 missed the measured gap by 0.3 eV on average.", "Coordinates of k are in the reciprocal axes of the conventional cell.", "The remaining notes are on the crystal's structure and ground state.", "A partly filled 5f shell has several states in r²SCAN, and a calculation can end in one that is up to 0.1 eV per atom above the lowest, with another gap and another ranking of the magnetic orders.", "The ground state's moments on uranium are the spins alone, without the orbital moments that spin–orbit coupling brings. The real moments on uranium, and their order, may be quite different, or they may vanish.", "r²SCAN puts the filled 5f levels of uranium too high and the empty ones too low, so the real gap may be much wider than r²SCAN's.", "The ground state's two gaps alone don't show whether spin–orbit coupling has inverted the bands.", "With spin–orbit coupling a gap in r²SCAN+rVV10 is usually too narrow, unless the bands are inverted, so it needn't be nearer the real one than the gap without.", "r²SCAN+rVV10 can choose the wrong magnetic order, or give one to a crystal that really has none."], "caution": "Some of these results are doubtful; see the notes after them.", "structure": {"cell": {"a": 7.348, "b": 4.317, "c": 8.228, "beta": 107.41}, "sites": [["Rb", "1a", 0, 0, 0], ["Rb", "1e", 0.5, 0.5, 0], ["Ca", "1f", 0, 0.5, 0.5], ["U", "1g", 0.5, 0, 0.5], ["Se", "2m", 0.2478, 0, 0.6972], ["Se", "2n", 0.2761, 0.5, 0.3017]], "relaxed_in": "r²SCAN+rVV10", "starting_structure": "a calculated one from the Alexandria database"}, "values": {"refractive_index_at_long_wavelengths": 2.12, "electronic_permittivity": 4.49, "refractive_index_at_589_nm": 2.22, "refractive_index_at_589_nm_by_polarisation": {"at 39° from c": 2.1, "at 22° from a": 2.24, "along b": 2.3}, "birefringence_at_long_wavelengths": 0.133, "birefringence_at_589_nm": 0.194, "abbe_number": null, "onset_of_direct_absorption_at_1_per_μm_eV": 2.79, "onset_above_band_gap_eV": 0.55, "onset_of_direct_absorption_at_10_per_μm_eV": 3.31, "direct_absorption_at_589_nm_per_μm": 0, "efficiency_of_an_ideal_solar_cell_0.5_μm_thick_by_direct_absorption_percent": 5.6}, "ground_state": {"method": "r²SCAN+rVV10", "program": "dft", "energy_above_hull_meV_per_atom": 0, "magnetic_order": "ferromagnetic", "kind_of_order_is_decided_in_this_method": false}, "notes_on_the_results": {"notes": ["Every transition is moved up by 1.79 eV, which makes the least direct gap 2.51 eV, as in HSE06. The band gap in HSE06 is 2.25 eV, and without phonons nothing is absorbed between the two.", "The transition across r²SCAN+rVV10's least direct gap, at the zone-boundary point k = (0.5, 0, −0.5), is forbidden or nearly so: its Kane energy 2|p|²/m is under 0.01 eV. The first transition at that point whose mean Kane energy is 1 eV or more lies 2.55 eV higher.", "Some polarisation reaches 1 per μm at 2.76 eV, and at 3.01 eV all of them do, a spread of 0.25 eV. The first polarisation lies along b and the last perpendicular to the ab plane, 90° apart. In between, the strongest absorption falls back to 1.4 per μm, at 2.92 eV.", "Up to 10 eV, the mean ε₂, smoothed by 0.1 eV, has peaks of 1.5 at 3.4 eV, 5.3 at 6.3 eV and 6.1 at 8.9 eV.", "The mean index rises by 0.0953 from 656 to 486 nm, for an Abbe number of 12.8, which doesn't count, since the crystal absorbs at or near those wavelengths.", "Sunlight (AM1.5G) offers 9.8 mA/cm² above the band gap of 2.25 eV, of which a film 500 nm thick on a mirror, with no reflection at its front, absorbs 3.2 by direct transitions. With only the radiative loss of a perfect absorber with that gap, a film's efficiency would be 5.6%. That is as uncertain as the absorption near the edge.", "The shift exceeds the gap that it corrects, so the strength of the absorption near the edge is uncertain. Where that absorption is strong, the index is uncertain too, even at long wavelengths. In a magnet one shift for all transitions is crude, and those within an ion's own shell, which colour many such crystals, are missing. With uranium, spin–orbit coupling could lower the edge by anything from almost nothing to about 1.2 eV, and no value from this spectrum is corrected for that. If p, d or f levels of uranium form a band edge, spin–orbit coupling mixes them, which can brighten a weak or forbidden transition, though not one that parity forbids, and can shrink the spread between polarisations. r²SCAN+rVV10 misplaces the f levels of uranium, so the transitions from or to them are unreliable.", "The remaining notes are on the crystal's structure and ground state.", "The magnetic order is undecided, since the states that were compared may fill their orbitals differently."]}, "run_times": {"this_property": ["HSE06 single point with band energies, 2 runs (8 atoms, 45 k-points, bands at 7 k-points, spin-polarised): 3.5 to 17 min each on 16 vCPUs (AMD EPYC).", "PBEsol+U single point, 3 runs (8 atoms, 12 k-points, spin-polarised): 18 to 61 s each on 4 vCPUs (Intel Xeon), summing to 2.0 min.", "PBEsol+U search for the lowest filling of the orbitals (8 atoms, 12 k-points, spin-polarised, light settings): 4.9 min on 4 vCPUs (Intel Xeon).", "r²SCAN+rVV10 single point with independent-particle optics, 2 runs (8 atoms, 168 k-points, spin-polarised): 3.7 min (1 k-point for the optics, 31 empty bands) and 13 min (61 empty bands, k·p interpolation between the k-points) on 16 vCPUs.", "Together these used 10 vCPU-hours."]}}